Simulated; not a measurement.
{"formula": "AgBr", "space_group": "Fm-3m", "property": "the optical frequencies, with the atoms that move in each", "method": {"name": "lattice dynamics at Γ, starting from the crystal as relaxed in r²SCANh", "program": "our DFT code", "run_in": "r²SCANh", "as_run": ["Our DFT code calculated the vibrations at Γ by perturbation theory in r²SCANh, for the relaxed crystal."], "in_general": "The harmonic frequencies at the zone centre of the primitive cell are calculated in the ground state's own method and magnetic order, for a metal or an insulator. They leave out the longitudinal shift, anharmonicity and the rest of the zone, so they can't show that a crystal is stable. Against 15 or more crystals' measurements, r²SCAN's and HSE06's highest frequency was typically 2 or 3% off, more if soft. Our DFT code gives the force constants, or VASP the forces on displaced atoms, from which our own scripts take them. The scripts impose the crystal's symmetry and the acoustic sum rule, and find the modes."}, "notes": ["Our DFT code calculated the vibrations at Γ by perturbation theory in r²SCANh, for the relaxed crystal."], "values": {"lowest_optical_vibration_at_Γ_in_cm⁻¹": 81, "highest_vibration_at_Γ_without_the_longitudinal_shift_in_cm⁻¹": 81}, "structure": {"cell": {"a": 5.792}, "sites": [["Ag", "4a", 0, 0, 0], ["Br", "4b", 0.5, 0.5, 0.5]], "relaxed_in": "r²SCANh", "starting_structure": "a measured one from the Crystallography Open Database"}, "notes_on_the_results": {"notes": ["Optical vibrations at Γ in cm⁻¹: 81 (×3). Its kinetic energy is 57% Br and 43% Ag. In a polar crystal these are the transverse frequencies.", "Each element's frequency in cm⁻¹, if one of its atoms moved in every primitive cell, all in step, with the other atoms held, as a root mean square over sites and directions: Ag 53 and Br 61. The root mean square of all the frequencies at Γ, with the three acoustic ones as zero, is 57 cm⁻¹."]}, "run_times": {"this_calculation": ["Our DFT code, r²SCANh DFPT Γ-point phonons with their ground state (2 atoms, 6×6×6 k-mesh): 18 s on 16 vCPUs (Intel Xeon)."]}}